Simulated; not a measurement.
{"formula": "Mg3Hg", "space_group": "R32", "property": "relaxed structure and formation energy", "method": {"name": "r²SCAN", "program": "our DFT code", "known_error": "On alloys and other crystals with few anions or none in our tests, it missed measured formation enthalpies by 0.05 eV per atom and volumes by 1.5% on average. Its competing phases and elements may have used any of our builds. Put on one zero, their energies agreed within 0.13 meV per atom in nine of ten, but about one magnetic run in fifty ended in another state."}, "notes": ["A learned potential took the relaxation's first steps, and DFT finished it. No distortion of lower symmetry was looked for, except any that an order of spins or orbitals brings, so the crystal may be unstable against one.", "The values with spin–orbit coupling rest on a further run, with no atom moved. All the others leave it out. In our tests on six compounds, our DFT code and VASP differed by 0.01 eV per atom on average in the coupling's effect on the formation energy.", "The hull is built from a list of measured and predicted phases of these elements, in the same method. Most of those were relaxed by a learned potential and then loosely by DFT, which in a few left the potential's cell as it was.", "The states at the Fermi level are averaged over about 0.1 eV.", "A label such as Mg1 counts that element's sites, in the structure's order.", "The formation energy is relative to hcp Mg and solid Hg.", "A real form can lie above another if it is made at high pressure or temperature. DFT can also misrank two forms, as r²SCAN puts rutile above anatase, and hcp Co above bcc."], "structure": {"cell": {"a": 8.256, "c": 26.344}, "sites": [["Mg", "6c", 0, 0, 0.0559], ["Mg", "6c", 0, 0, 0.1788], ["Mg", "6c", 0, 0, 0.3646], ["Mg", "18f", 0.0054, 0.7497, 0.7245], ["Mg", "18f", 0.028, 0.3018, 0.5561], ["Hg", "9d", 0.32, 0, 0], ["Hg", "9e", 0.6722, 0, 0.5]], "relaxed_in": "r²SCAN", "before_relaxation": {"source": "a calculated one from the Materials Project", "space_group": "R32", "cell": {"a": 8.255, "c": 26.24}, "sites": [["Mg", "6c", 0, 0, 0.056], ["Mg", "6c", 0, 0, 0.1786], ["Mg", "6c", 0, 0, 0.3636], ["Mg", "18f", 0.0055, 0.7482, 0.7247], ["Mg", "18f", 0.0274, 0.2999, 0.5561], ["Hg", "9d", 0.32, 0, 0], ["Hg", "9e", 0.6705, 0, 0.5]]}}, "values": {"formation_energy_eV_per_atom": -0.137, "energy_above_hull_meV_per_atom": 39, "cohesive_energy_eV_per_atom": 1.54, "band_gap_eV": 0.0, "states_at_fermi_level_per_eV_per_atom": 0.37, "unenhanced_sommerfeld_coefficient_mJ_per_K2_per_mol_of_atoms": 0.87, "density_g_per_cm3": 5.26, "volume_Å3_per_atom": 21.6, "magnetic_order": "none", "formation_energy_with_spin_orbit_eV_per_atom": -0.175, "band_gap_with_spin_orbit_eV": 0.0, "states_at_fermi_level_with_spin_orbit_per_eV_per_atom": 0.36, "dimensions_of_bonding": 3, "is_polar": false, "nearest_neighbours_Å": {"Mg–Hg": 2.79, "Mg–Mg": 2.95}, "neighbours": {"Mg1": "8 Mg at 2.95 to 3.24 Å and 3 Hg at 3.03 Å", "Mg2": "3 Hg at 2.79 Å and 10 Mg (1 at 3.24, 3 at 3.30 and 6 at 3.33 Å)", "Mg3": "3 Hg at 2.93 Å and 9 Mg (3 at 3.14, 3 at 3.17 and 3 at 3.24 Å) [distorted icosahedron]", "Mg4": "3 Hg (1 at 2.86, 1 at 2.95 and 1 at 3.04 Å) and 10 Mg at 2.99 to 3.62 Å", "Mg5": "4 Hg (3 at 2.80 to 3.12 and 1 at 3.51 Å) and 8 Mg at 2.98 to 3.37 Å", "Hg1": "10 Mg at 2.86 to 3.04 Å", "Hg2": "10 Mg (8 at 2.79 to 3.12 and 2 at 3.51 Å)"}, "lowest_mixture_of_other_formulas": [{"formula": "Mg8Hg3", "space_group": "R-3c", "share_of_atoms": 0.917, "formation_energy_eV_per_atom": -0.192, "structure_is_by_analogy": true}, {"formula": "Mg", "share_of_atoms": 0.083}], "energy_above_that_mixture_meV_per_atom": 39}, "measured": ["Measured on HgMg3 (hP8 (Na3As), P63/mmc): band gap 0 eV (a metal, no gap).", "Measured on Mg3Hg (phase not stated): formation enthalpy -84.5 kJ/mol (298 K, Knudsen effusion mass spectrometry).", "Measured: volume 21.68 Å³/atom (diffraction)."], "notes_on_the_results": {"notes": ["Another structure of this formula, one from the Materials Project in space group P6_3/mmc, lies 25 meV per atom below the crystal. That structure has a formation energy of −0.162 eV per atom and 20.6 Å³ per atom, and is listed with 8 atoms in its primitive cell. On its own mesh of k-points, that structure's gap is zero in r²SCAN.", "The relaxed crystal is itself among the listed phases, one from the Materials Project, and the Materials Project or the COD lists a sample in its space group.", "No moments survive from a start with parallel spins."]}, "run_times": {"relaxation_and_ground_state": ["The learned potential PET-MAD, first guess at the structure, which DFT may not use (24 atoms): 12 s on 4 vCPUs (AMD EPYC).", "Our DFT code, r²SCAN single point (24 atoms, 25 k-points, spin-polarised): 66 s on 4 vCPUs (Intel Xeon).", "Our DFT code, r²SCAN single point, 3 runs (24 atoms): from 15 s (108 k-points, spin-polarised, light settings) to 40 s (196 k-points) on 16 vCPUs, summing to 71 s.", "Our DFT code, r²SCAN relaxation, 2 runs (24 atoms, 4 steps): 37 s (196 k-points) and 39 s (108 k-points) on 16 vCPUs (Intel Xeon).", "Our DFT code, r²SCAN single point with band energies (24 atoms, 108 k-points, bands at 65 k-points): 47 s on 16 vCPUs (Intel Xeon).", "Our DFT code, r²SCAN single point with density of states (24 atoms, 50 k-points, 400-point k-mesh for the density of states): 48 s on 16 vCPUs (Intel Xeon).", "Our DFT code, r²SCAN+SOC single point with density of states (24 atoms, 50 k-points, 400-point k-mesh for the density of states): 76 s on 16 vCPUs (AMD EPYC).", "Together these used 90 vCPU-minutes."]}}